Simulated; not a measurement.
{"material": "amorphous GeO₂", "defect": "interstitial K", "method": "These results are calculated by density functional theory, in the hybrid HSE06 unless a key names another functional. The film is modelled by 6 periodic cells, with no surface, which were chosen from 11 for a low energy and a wide gap. First the learned potential PET-MAD-S 1.6 quenched them from the melt at about 60 K/ps, with springs to keep hot anions from pairing. r²SCAN then aged each by keeping whichever of over 100 local disturbances lowered it, and r²SCAN+rVV10 relaxed it to zero stress. Plain r²SCAN then relaxed its atoms once more. Each site is a random hollow of a cell. The film only relaxes about the defect, and isn't melted or annealed with it, so an impurity that was there during growth may be bonded otherwise. The search can move the defect by a bond or more, and to another place at each charge. Our plane-wave PAW DFT code relaxed each charge at fixed volume and spin, first in r²SCAN (500 eV) from distorted starts and from the neighbouring charges' structures, and then in HSE06 (450 eV) from the best of those, at the k-point (¼, ¼, ¼), with Γ too for the band edges. Spin–orbit coupling and zero-point motion are left out. Charged cells have Kumagai and Oba's correction, and vertical levels that of Gake et al., both in our own code, with the film's dielectric constants from perturbation theory in r²SCAN, at Γ in one to three of its cells.", "known_error": "In our tests, mostly on vacancies, H and main-group guests in oxides and nitrides, a site's thermodynamic level in HSE06 moved by 0.05 eV in VASP at the same structures (root mean square), by 0.2 in a cell four times as large, and by 0.2 with 60% more starts, which moved a mean of six sites by 0.1. Most hardly moved, and a few by 1 eV or more. Those starts moved HSE06's vertical levels by 0.4 eV, and formation energies in both HSE06 and r²SCAN by 0.2, apart from two sites in Si₃N₄. Where we compared them, HSE06's gaps of such cells lay from about 1.5 eV under measured ones (SiO₂ and AlN) to about 1 over (Nb₂O₅), so whether a level near an edge is in a real film's gap isn't settled.", "check_against_measurements": "In HSE06, eleven vertical levels in amorphous oxides were 0.9 eV from measured absorption, photoemission and detrapping energies (root mean square), which misses our bar of 0.6, though an absorption also has the attraction that these leave out. The error in a change was 1.2 eV, against 2.1 for predicting none. HSE06's thermodynamic levels in two silicate glasses failed against redox potentials in melts: under 80% of pairs were in order, and changes were worse than predicting none. A melt compensates each charge and these cells don't, and the errors follow the defect's charge, by about 1 eV for each unit.", "definitions": "A level is the Fermi level at which two relaxed charges are equal in energy, whatever barrier lies between them. A vertical level keeps the atoms of its first charge, and has no attraction between electron and hole. Each method's edges are its own highest filled and lowest empty levels of the same cell with nothing added. They can be tail states, and they and the film's own traps can lie on the miscoordinated atoms that a fast quench leaves. U is the level at which a charge gains an electron less that at which it loses one. It is given only at sites where every carrier is on or beside the defect, and the spin on the K changes in both steps with no bond between anions made or broken, so its mean needn't be the difference of the mean levels. A carrier counts as spread if under about half of it lies in a sphere of 15 atoms' volume. So small a cell can't hold a shallow, hydrogen-like state. A state with no unpaired electron is spin-restricted. Each method has its own state of each charge, which is the lowest that it found, except that one with a spread carrier has to be 0.7 eV lower to count, and one with a carrier trapped elsewhere 0.5 eV. Charges that weren't tried can be lower, as the film itself can trap further carriers. A bond is any contact within 0.45 Å of the covalent radii's sum that no third atom bridges at over 80°. Formation energies have the Fermi level at the method's own valence edge, and exchange atoms with bcc K. They leave out what the glass itself gained, where undoing the defect shows a gain. If the K held all the change, its formal valence would be the charge.", "charges_tried": ["+1", "0"], "sites": 6, "levels": [{"charges": "+1/0", "above_valence_edge_in_hse06_ev": {"mean": 5.15, "standard_deviation": 0.25, "sites": 3}, "below_conduction_edge_in_hse06_ev": {"mean": 0.06, "standard_deviation": 0.18, "sites": 3}, "above_valence_edge_by_site_in_hse06_ev": [null, 5.32, null, 4.87, 5.27, null], "above_valence_edge_in_r2scan_ev": {"mean": 4.09, "standard_deviation": 0.23, "sites": 3}, "notes_on_hse06": ["At 3 of the 6 sites there is no value, as a carrier is spread over the cell at charge 0.", "At 3 of the 6 sites a carrier lies mainly on the film's atoms beyond the defect's first neighbours at charge 0, in a trap that the film has anyway or that the defect made.", "At 2 of the 6 sites it lies above the conduction edge, so charge 0 is at best metastable."]}], "states_in_hse06": [{"charge": "+1", "sites_where_it_is_the_lowest_of_the_charges_tried_somewhere_in_the_gap": 6, "sites_by_unpaired_electrons": {"0": 6}, "bonds_of_the_added_K": {"O": {"mean_number": 4.0, "mean_length_angstrom": 2.91}}, "formation_energy_in_r2scan_ev": {"mean": -5.83, "standard_deviation": 0.17, "sites": 6}}, {"charge": "0", "sites_by_where_its_carriers_lie": {"some spread over the cell": 3, "some trapped elsewhere in the film": 3}, "sites_where_it_is_the_lowest_of_the_charges_tried_somewhere_in_the_gap": 1, "sites_by_unpaired_electrons": {"1": 3}, "sites_by_element_with_most_spin": {"Ge": 3}, "spin_on_the_added_K_where_the_state_has_unpaired_electrons": {"mean": 0.0, "standard_deviation": 0.0, "sites": 3}, "bonds_of_the_added_K": {"O": {"mean_number": 3.7, "mean_length_angstrom": 2.81}}, "formation_energy_in_r2scan_ev": {"mean": -1.7, "standard_deviation": 0.21, "sites": 3}}], "film": {"cells": 6, "atoms_in_a_cell": {"Ge": 36, "O": 72}, "atoms_of_all_its_cells_by_number_of_bonds_in_r2scan": {"Ge": {"4": 215, "5": 1}, "O": {"2": 431, "3": 1}}, "density_in_r2scan_rvv10_g_per_cm3": 3.62, "static_dielectric_constant_in_r2scan": 5.36, "electronic_dielectric_constant_in_r2scan": 2.6, "gap_in_hse06_ev": 5.22, "gap_in_r2scan_ev": 3.94, "cells_found_to_trap_one_hole_stably_with_nothing_added_in_hse06": "6 of 6", "level_of_that_hole_above_valence_edge_in_hse06_ev": {"mean": 0.5, "standard_deviation": 0.11, "sites": 6}, "cells_found_to_trap_one_electron_stably_with_nothing_added_in_hse06": "1 of 6"}, "run_times": ["a batch of r²SCAN relaxations in our DFT code, 43 runs (108 to 109 atoms): 17 to 1,044 s each on 16 vCPUs (AMD EPYC).", "a batch of r²SCAN single points in our DFT code, 6 runs (108 atoms): 11 to 20 s each on 16 vCPUs (AMD EPYC).", "a batch of HSE06 relaxations in our DFT code, 26 runs (108 to 109 atoms): 80 to 1,148 s each on 16 vCPUs (AMD EPYC).", "a batch of HSE06 single points in our DFT code, 6 runs (108 atoms): 38 to 58 s each on 16 vCPUs (AMD EPYC)."]}